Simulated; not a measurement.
{"material": "amorphous SiO₂/largely crystalline HfO₂ with an oxide layer of 50% P and 50% Tc", "family": "dipole layers between amorphous silica and largely crystalline hafnia", "design": {"dopant": "P", "codopant": "Tc", "share": 50}, "added_cations_1e14_per_cm2": {"P": 3.63, "Tc": 3.63}, "method": "Learned potentials made this structure. NEP89 quenched the two films, and PET-MAD relaxed them, and then, with every mass set to 25 u, melted the middle of the stack at 5000 K, held it at 3200 K for 4.5 ps, cooled it to 1400 K in 9 ps and then to 100 K, and relaxed it. r²SCAN at 500 eV (PAW, Γ point, dipole correction) then relaxed it for up to 12 steps, towards 0.12 eV/Å. Atoms tagged 0 stayed where the potentials put them, and those tagged 2 moved as one body. The undoped stacks' and crystalline oxides' values were calculated beforehand in the DFT code, with the same PAW files. A threshold shift is the vacuum step of a blank, which is the same stack with a layer of HfO₂, less this stack's. In trials with P alone, no chain of bonds joined the silica to the hafnia in 3 of 16 cells. The shift of such a cell is that of two separate faces with the oxide between them, and not of a bonded gate stack. In trials with Tc alone, no chain of bonds joined the silica to the hafnia in 8 of 11 cells. The shift of such a cell is that of two separate faces with the oxide between them, and not of a bonded gate stack.", "check_against_measurements": "This method missed its check: for six elements, differences between mean shifts were 0.32 V off, where 0.25 was allowed and predicting no change gives 0.44. That supports a large change's direction, and not its size. The other quantities are unchecked. No measured shift was compared for P. No measured shift was compared for Tc.", "limits": "There is no silicon channel, gate metal or fixed charge, and the layer was put at the interface by hand. The potentials have no explicit long-range electrostatics. PET-MAD's energies favour large dipoles more than r²SCAN's do, so it probably exaggerates differences between layers. The slab's free faces can set its gap. The melt's height is fixed by an assumed volume for each oxide, which the added thickness mostly repeats.", "note": "This is one small glass. Its step scatters from glass to glass by 0.6 to 1.2 V, depending on the layer, so only the mean of many is a prediction. A state's shares are as the DFT code divides it among the atoms, and another division would give other shares.", "zero_of_the_shifts": "The blank only adds HfO₂ to HfO₂, which should shift nothing, yet its vacuum step lies 0.26 ± 0.05 V from that of the stack with no layer, for an unknown cause. So the zero of these shifts is unsure by about that much, and those from the blank were mostly more negative than the measured ones.", "r2SCAN": {"vacuum_step_hafnia_less_silica_eV": -2.03, "slab_gap_eV": 1.627, "highest_filled_state_shares": {"Si": 0.0, "O": 0.95, "Hf": 0.05, "P": 0.0, "Tc": 0.0}, "lowest_empty_state_shares": {"Si": 0.0, "O": 0.49, "Hf": 0.01, "P": 0.01, "Tc": 0.49}, "threshold_shift_V": 0.487, "largest_force_left_eV_per_angstrom": 1.156, "dopants": {"P": {"effective_coordination_number": 3.98, "oxygen_bond_angstrom": 1.537, "share_of_its_oxygens_on_Si": 0.0, "share_of_its_oxygens_on_Hf": 0.81}, "Tc": {"effective_coordination_number": 3.75, "oxygen_bond_angstrom": 1.712, "share_of_its_oxygens_on_Si": 0.0, "share_of_its_oxygens_on_Hf": 0.25}}, "Si_O_Si_bridges": 48, "oxygens_on_one_Si": 0, "O_O_bonds": 0}, "structure_from_the_learned_potentials": {"cell_angstrom": [10.5, 10.5, 31.0], "elements": "Si O Si Si Si O O O O Si O O Si O O O O O Si O O Si O O Si Si O Si O Si O O O O Si O O Si O Si O O O Si Si O Si Si Si O Si O O O Si O O O O O O O O Si O O O O O Si O O Hf O Hf O O O O O O Hf O O O Hf Hf O Hf O O Hf Hf Hf O O Hf O Hf O O Hf Hf Hf O Hf O O O Hf O O Hf Hf Hf O O O O O O Hf O O Hf O O O O O O O O O O Hf O O Hf Hf O O O O O P O O P O Tc O O O P Tc O O O O O O O P O O Tc O Tc O O O O O O O", "tags": "00001001110001000001110011011001110110111000011011000011100110111100100022121212221221212222211121112112212222112212212112211122222111111211111111111111111111111111111111111111", "positions_angstrom": [[8.664, 9.329, 6.073], [10.185, 8.838, 6.012], [7.684, 6.596, 5.926], [7.259, 2.282, 8.352], [7.866, 8.853, 11.462], [2.057, 10.131, 5.994], [5.978, 1.662, 7.558], [2.676, 5.51, 11.084], [4.43, 7.38, 11.746], [2.794, 2.381, 8.915], [9.453, 3.037, 5.079], [3.985, 9.291, 7.469], [4.941, 5.082, 6.099], [10.125, 10.416, 9.257], [10.035, 4.465, 7.328], [1.264, 8.725, 8.058], [8.048, 9.364, 7.593], [1.68, 3.224, 8.125], [7.469, 8.053, 8.393], [1.839, 0.15, 15.679], [3.574, 7.298, 9.298], [2.061, 9.922, 12.045], [6.226, 5.941, 5.583], [8.746, 0.332, 5.463], [5.268, 4.351, 9.011], [3.933, 6.369, 10.597], [8.416, 2.32, 7.237], [9.165, 0.775, 10.26], [4.173, 3.177, 9.134], [5.539, 1.998, 6.012], [4.389, 0.881, 5.742], [0.362, 6.175, 12.151], [0.093, 7.997, 10.288], [7.864, 1.417, 9.556], [3.386, 0.126, 6.784], [2.223, 2.042, 10.366], [0.505, 4.912, 9.789], [2.026, 5.938, 5.947], [8.557, 10.308, 11.389], [4.835, 8.946, 11.634], [6.758, 3.712, 8.928], [6.88, 1.986, 5.09], [7.811, 8.13, 5.325], [4.512, 8.522, 8.77], [0.859, 4.606, 8.242], [10.093, 1.899, 10.941], [1.097, 2.117, 11.517], [1.22, 8.806, 6.436], [1.141, 5.051, 11.29], [5.15, 5.35, 10.267], [9.922, 4.499, 5.699], [8.8, 5.603, 5.304], [1.813, 5.718, 7.548], [5.887, 7.891, 8.252], [10.494, 7.726, 11.898], [1.102, 3.635, 12.084], [6.389, 9.032, 12.142], [4.932, 5.23, 7.703], [3.539, 5.602, 5.481], [1.939, 9.797, 10.411], [1.501, 0.886, 12.512], [0.9, 5.006, 5.183], [4.83, 9.449, 10.075], [0.734, 9.241, 9.474], [7.774, 8.184, 9.972], [8.934, 7.968, 12.319], [4.967, 3.49, 5.788], [1.839, 7.519, 5.694], [1.072, 8.738, 12.618], [8.409, 1.913, 5.666], [7.998, 6.759, 7.541], [3.024, 1.074, 8.027], [6.263, 5.21, 24.395], [7.375, 3.461, 24.104], [5.138, 0.041, 21.783], [10.096, 10.458, 23.907], [1.295, 3.309, 20.041], [7.706, 1.712, 25.918], [0.326, 5.867, 16.998], [4.897, 1.708, 25.87], [10.095, 3.454, 23.903], [3.599, 10.458, 25.494], [6.1, 1.042, 15.706], [2.127, 10.457, 24.102], [7.376, 10.463, 24.105], [1.082, 5.07, 18.752], [1.011, 1.708, 24.384], [4.638, 2.859, 17.132], [1.013, 8.708, 24.386], [2.455, 8.709, 25.916], [2.454, 1.71, 25.91], [8.851, 3.458, 25.492], [1.013, 5.207, 24.385], [0.115, 3.383, 21.661], [6.199, 1.933, 22.333], [8.561, 8.041, 21.591], [6.264, 8.712, 24.393], [6.775, 4.24, 15.203], [7.002, 6.849, 21.603], [3.539, 10.142, 20.582], [4.847, 10.461, 23.911], [2.349, 8.73, 19.828], [10.163, 6.883, 21.744], [8.85, 10.46, 25.493], [7.708, 5.209, 25.921], [2.354, 1.52, 20.339], [10.149, 1.709, 25.863], [4.897, 5.209, 25.869], [2.125, 6.958, 24.103], [6.261, 1.711, 24.394], [6.439, 0.356, 20.301], [5.094, 5.042, 18.235], [3.6, 6.957, 25.495], [3.597, 3.458, 25.494], [10.049, 10.473, 21.635], [10.094, 6.957, 23.903], [4.897, 8.708, 25.866], [1.427, 9.008, 17.923], [2.454, 5.208, 25.915], [6.514, 3.505, 20.322], [4.879, 0.511, 18.123], [8.853, 6.958, 25.494], [7.707, 8.714, 25.92], [1.051, 1.589, 22.1], [4.816, 3.483, 21.583], [2.307, 1.233, 18.226], [4.846, 6.958, 23.91], [10.149, 5.206, 25.86], [4.846, 3.458, 23.911], [2.126, 3.46, 24.098], [10.149, 8.703, 25.862], [9.826, 3.982, 17.997], [1.017, 10.439, 20.188], [6.829, 8.652, 19.223], [6.179, 4.954, 22.345], [5.549, 7.115, 18.661], [0.762, 5.159, 22.285], [7.375, 6.962, 24.11], [7.736, 3.468, 21.898], [7.833, 4.352, 18.867], [3.971, 3.162, 19.568], [6.011, 8.76, 22.24], [2.699, 4.273, 17.67], [7.211, 6.133, 19.66], [7.122, 2.807, 17.766], [4.084, 3.871, 18.156], [4.961, 6.614, 20.665], [8.795, 10.153, 20.016], [9.672, 4.876, 16.651], [3.485, 5.022, 21.895], [7.03, 3.216, 13.628], [5.527, 2.616, 13.169], [2.831, 5.839, 19.639], [8.082, 1.928, 13.816], [7.399, 10.07, 19.4], [6.017, 1.449, 17.316], [7.585, 4.227, 12.409], [6.151, 7.076, 16.711], [9.691, 4.206, 15.349], [0.558, 8.754, 22.192], [7.437, 0.251, 18.01], [2.751, 7.486, 21.432], [3.897, 8.164, 18.731], [3.478, 6.225, 20.966], [9.053, 1.883, 21.968], [3.748, 1.8, 21.766], [1.297, 0.144, 17.259], [8.554, 5.484, 22.094], [6.703, 6.081, 15.34], [8.231, 5.455, 17.045], [8.02, 6.787, 14.626], [3.649, 9.756, 12.42], [10.207, 0.656, 17.274], [0.329, 6.564, 19.867], [9.103, 3.81, 20.355], [5.452, 6.312, 14.258]]}, "structure_after_r2SCAN": {"cell_angstrom": [10.5, 10.5, 31.0], "elements": "Si O Si Si Si O O O O Si O O Si O O O O O Si O O Si O O Si Si O Si O Si O O O O Si O O Si O Si O O O Si Si O Si Si Si O Si O O O Si O O O O O O O O Si O O O O O Si O O Hf O Hf O O O O O O Hf O O O Hf Hf O Hf O O Hf Hf Hf O O Hf O Hf O O Hf Hf Hf O Hf O O O Hf O O Hf Hf Hf O O O O O O Hf O O Hf O O O O O O O O O O Hf O O Hf Hf O O O O O P O O P O Tc O O O P Tc O O O O O O O P O O Tc O Tc O O O O O O O", "tags": "00001001110001000001110011011001110110111000011011000011100110111100100022121212221221212222211121112112212222112212212112211122222111111211111111111111111111111111111111111111", "positions_angstrom": [[8.664, 9.329, 6.073], [10.185, 8.838, 6.012], [7.684, 6.596, 5.926], [7.259, 2.282, 8.352], [7.864, 8.844, 11.466], [2.057, 10.131, 5.994], [5.978, 1.662, 7.558], [2.682, 5.501, 11.062], [4.423, 7.372, 11.745], [2.799, 2.382, 8.908], [9.453, 3.037, 5.079], [3.985, 9.291, 7.469], [4.941, 5.082, 6.099], [10.123, 10.41, 9.264], [10.035, 4.465, 7.328], [1.264, 8.725, 8.058], [8.048, 9.364, 7.593], [1.68, 3.224, 8.125], [7.469, 8.053, 8.393], [1.795, -0.605, 15.989], [3.572, 7.298, 9.292], [2.058, 9.909, 12.044], [6.226, 5.941, 5.583], [8.746, 0.332, 5.463], [5.27, 4.351, 9.007], [3.938, 6.368, 10.585], [8.416, 2.32, 7.237], [9.163, 0.769, 10.264], [4.173, 3.18, 9.144], [5.539, 1.998, 6.012], [4.389, 0.881, 5.742], [0.386, 6.17, 12.153], [0.088, 7.99, 10.289], [7.868, 1.417, 9.558], [3.386, 0.126, 6.784], [2.225, 2.019, 10.352], [0.497, 4.898, 9.792], [2.026, 5.938, 5.947], [8.567, 10.298, 11.402], [4.833, 8.937, 11.634], [6.759, 3.713, 8.924], [6.88, 1.986, 5.09], [7.811, 8.13, 5.325], [4.512, 8.522, 8.77], [0.859, 4.606, 8.242], [10.098, 1.889, 10.953], [1.109, 2.105, 11.506], [1.22, 8.806, 6.436], [1.151, 5.041, 11.281], [5.16, 5.353, 10.263], [9.922, 4.499, 5.699], [8.8, 5.603, 5.304], [1.813, 5.718, 7.548], [5.887, 7.891, 8.252], [10.488, 7.716, 11.896], [1.147, 3.624, 12.082], [6.386, 9.031, 12.137], [4.932, 5.23, 7.703], [3.539, 5.602, 5.481], [1.936, 9.78, 10.416], [1.517, 0.882, 12.511], [0.9, 5.006, 5.183], [4.818, 9.445, 10.078], [0.73, 9.235, 9.474], [7.774, 8.191, 9.971], [8.923, 7.935, 12.318], [4.967, 3.49, 5.788], [1.839, 7.519, 5.694], [1.051, 8.741, 12.621], [8.409, 1.913, 5.666], [7.998, 6.759, 7.541], [3.024, 1.074, 8.027], [5.982, 4.548, 24.669], [7.093, 2.798, 24.378], [4.738, -0.644, 22.053], [9.814, 9.796, 24.181], [1.03, 2.64, 20.324], [7.424, 1.049, 26.192], [0.174, 5.354, 17.393], [4.615, 1.046, 26.144], [9.814, 2.791, 24.176], [3.317, 9.795, 25.767], [6.045, 0.629, 15.825], [1.845, 9.795, 24.375], [7.095, 9.8, 24.379], [0.94, 4.434, 19.116], [0.73, 1.045, 24.658], [4.377, 2.259, 17.387], [0.732, 8.045, 24.66], [2.173, 8.046, 26.19], [2.172, 1.048, 26.184], [8.569, 2.795, 25.765], [0.731, 4.544, 24.659], [-0.145, 2.7, 21.938], [5.92, 1.281, 22.598], [8.332, 7.448, 21.866], [5.982, 8.05, 24.667], [6.819, 4.502, 15.234], [6.737, 6.231, 21.897], [3.077, 9.409, 20.992], [4.566, 9.798, 24.184], [1.805, 7.927, 20.22], [9.907, 6.246, 22.05], [8.569, 9.798, 25.767], [7.426, 4.546, 26.194], [2.01, 0.738, 20.658], [9.867, 1.046, 26.137], [4.616, 4.547, 26.143], [1.844, 6.295, 24.376], [5.979, 1.049, 24.668], [5.863, -0.232, 20.442], [4.85, 4.429, 18.534], [3.318, 6.294, 25.768], [3.315, 2.795, 25.767], [9.644, 9.779, 21.922], [9.812, 6.294, 24.177], [4.615, 8.045, 26.14], [1.094, 8.353, 18.224], [2.172, 4.545, 26.189], [6.28, 2.882, 20.6], [4.608, -0.198, 17.964], [8.571, 6.296, 25.768], [7.425, 8.052, 26.194], [0.753, 0.904, 22.395], [4.552, 2.8, 21.854], [2.031, 0.542, 18.563], [4.564, 6.296, 24.184], [9.867, 4.544, 26.134], [4.564, 2.796, 24.185], [1.844, 2.797, 24.372], [9.867, 8.041, 26.136], [9.594, 3.438, 18.278], [0.568, 9.751, 20.465], [6.446, 8.084, 19.443], [5.927, 4.291, 22.622], [5.167, 6.524, 18.956], [0.485, 4.498, 22.528], [7.094, 6.299, 24.384], [7.472, 2.84, 22.184], [7.549, 3.785, 19.174], [3.761, 2.518, 19.835], [5.749, 8.131, 22.501], [2.462, 3.668, 17.98], [6.909, 5.55, 19.971], [6.857, 2.283, 17.977], [3.861, 3.246, 18.457], [4.707, 5.977, 21.012], [8.28, 9.615, 20.388], [9.412, 4.517, 17.118], [3.286, 4.359, 22.314], [8.129, 3.124, 14.216], [6.689, 2.511, 13.617], [2.628, 5.042, 20.07], [9.033, 1.746, 14.464], [6.95, 9.517, 19.663], [5.794, 0.888, 17.44], [8.804, 3.952, 12.926], [5.716, 6.658, 17.0], [9.369, 3.966, 15.722], [0.331, 8.094, 22.443], [7.125, -0.272, 18.289], [2.49, 6.776, 21.822], [3.438, 7.41, 19.149], [3.254, 5.553, 21.372], [8.772, 1.232, 22.227], [3.452, 1.134, 22.018], [1.098, -0.545, 17.503], [8.286, 4.886, 22.37], [6.611, 6.212, 15.5], [8.06, 5.117, 17.546], [8.049, 7.015, 15.297], [3.643, 9.74, 12.426], [10.034, 0.014, 17.34], [0.312, 6.17, 20.176], [8.857, 3.233, 20.649], [5.598, 6.712, 14.301]]}, "run_times": ["melt and quench of 2 cells with the learned potential PET-MAD, 64 runs (176 atoms): 3,109 to 8,227 s each on 4 vCPUs (AMD EPYC, Intel Xeon).", "r²SCAN relaxation, 126 runs (176 atoms): 161 to 2,006 s each on 16 vCPUs (AMD EPYC, Intel Xeon).", "HSE06 single point, 3 runs (176 atoms): 823 to 1,023 s each on 16 vCPUs (AMD EPYC)."]}